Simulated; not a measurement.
{"formula": "EuVO4", "space_group": "I4_1/amd", "property": "relaxed structure and ground state", "method": {"name": "r²SCAN", "program": "VASP 6.6.1", "in_general": "The crystal is relaxed with density functional theory in VASP, a plane-wave PAW code, using r²SCAN, a meta-GGA functional, with spin. DFT starts from a learned potential's guess (PET-MAD or PET-OMat) where that lies near the starting structure, and from the starting structure too where the guess goes far. A few collinear magnetic orders are tried wherever a moment survives, and the relaxation keeps the starting symmetry unless such an order lowers it. All this is at 0 K, for perfectly ordered crystals, without zero-point energy, spin–orbit coupling, a Hubbard U or long-range dispersion forces. VASP gives the energies, forces and stresses, and our own optimiser moves the atoms and the cell, with the stress corrected for the finite cutoff.", "caveats": ["r²SCAN puts Eu's filled 4f levels too high, which narrows the gap of a compound of divalent Eu or closes it, and its volume can be 5% too small. It also binds trivalent Eu too weakly, by about 0.6 eV for each Eu atom beyond its usual error, in our test against measurement."]}, "notes": ["r²SCAN puts Eu's filled 4f levels too high, which narrows the gap of a compound of divalent Eu or closes it, and its volume can be 5% too small. It also binds trivalent Eu too weakly, by about 0.6 eV for each Eu atom beyond its usual error, in our test against measurement."], "caution": "Some of these results are doubtful; see the notes after them.", "structure": {"origin_choice": 2, "cell": {"a": 7.25, "c": 6.36}, "sites": [["Eu", "4a", 0, 0.75, 0.125], ["V", "4b", 0, 0.25, 0.375], ["O", "16h", 0, 0.0686, 0.2036]], "relaxed_in": "r²SCAN", "starting_structure": "a calculated one from the Materials Project", "before_relaxation": {"space_group": "I4_1/amd", "origin_choice": 2, "cell": {"a": 7.295, "c": 6.402}, "sites": [["Eu", "4a", 0, 0.75, 0.125], ["V", "4b", 0, 0.25, 0.375], ["O", "16h", 0, 0.0685, 0.2043]]}}, "values": {"volume_Å3_per_atom": 13.93, "density_g_per_cm3": 5.3, "formation_energy_eV_per_atom": -2.996, "cohesive_energy_eV_per_atom": 6.01, "band_gap_eV": 0.46, "least_direct_gap_eV": 0.48, "magnetic_order": "ferromagnetic", "net_spin_moment_μB_per_formula_unit": 6.0, "largest_atomic_spin_moment_μB": 5.95}, "notes_on_the_results": {"notes": ["Relaxed EuVO₄: space group I4_1/amd, 12 atoms in the primitive cell, 13.93 Å³ per atom, 5.30 g/cm³", "Neighbours: Eu has 8 O (4 at 2.36 and 4 at 2.47 Å) [distorted EuO₈ triangular dodecahedron]. V has 4 O at 1.71 Å [VO₄ tetrahedron, angles 101 to 114°]. O has 1 V at 1.71 Å and 2 Eu at 2.36 and 2.47 Å. The shortest Eu–V distance is 3.18 Å, Eu–Eu 3.96 Å and V–V 3.96 Å.", "Formation energy: −2.996 eV per atom, from distorted bcc Eu (space group Cmme, antiferromagnetic in r²SCAN), bcc V (space group Im-3m) and O₂ molecules.", "A moment of about 6 μB marks Eu as trivalent, or nearly so. The real trivalent ion has no moment in its ground state, since its orbital moment, which is left out here, cancels its spin. r²SCAN also puts its one empty majority-spin 4f level at or just above the Fermi level, which closes any real gap or makes it far too narrow.", "Magnetism: undecided, since the lowest states are too close to rank with confidence. One has opposed spins and no net moment, and the results here are for another, which is ferromagnetic, with a net moment of 6.00 μB per formula unit (μ₀M = 0.837 T). The moments within atomic spheres, whose radii are about 0.4 of each atom's shortest bond and so grow with it, are Eu 5.95 μB.", "This is the lowest state found from 21 collinear starts (one more did not converge). On one structure close to the final one, rougher runs with fewer k-points give the states these energies in meV per Eu, by the share of Eu–Eu pairs that are opposed: parallel, 0; all at 3.96 Å and none at 6.05 Å, +0.3; 3/4 at 3.96 Å and half at 6.05 Å, +1.4; 1/4 at 3.96 Å and half at 6.05 Å, +1.6. With each relaxed and with the full k-points, the best other state lies 0.3 meV per Eu higher. The gap depends on the order: in r²SCAN and on the same k-points, the other state, with opposed spins and no net moment, has a gap that is 0.16 eV wider. The list leaves out further states, from +2.1 up.", "The starting symmetry leaves electrons in a partly filled degenerate level, so strains that split it were tried too, and led to this state.", "Parallel spins gain 183 meV per Eu on leaving the crystal's symmetry, under which the electrons share a degenerate level's orbitals equally. That comes from filling some of those orbitals rather than others, together with the distortion, and mostly from the filling if the atoms hardly move.", "Spin–orbit coupling, which is left out here, splits an f shell's levels by itself, so the real crystal may have no such gain and no such distortion.", "That distortion strains the crystal by up to 0.4% and shifts atoms by up to 0.02 Å, which is averaged out in the structure above.", "Band gap (r²SCAN): 0.46 eV, indirect, from a point near k = (0, 0, 0.67) to a point near k = (0, 0, 0.44). At their nearest, the two edges' k-points lie 0.22 Å⁻¹ apart. Both edges belong to the majority spin. The least direct gap within one spin is 0.48 eV, at a point near k = (0, 0, 0.51). Here k is in the reciprocal axes of the conventional cell."], "on_the_method": {"caveats": ["A moment of about 6 μB marks Eu as trivalent, or nearly so. The real trivalent ion has no moment in its ground state, since its orbital moment, which is left out here, cancels its spin. r²SCAN also puts its one empty majority-spin 4f level at or just above the Fermi level, which closes any real gap or makes it far too narrow."]}}, "run_times": {"this_calculation": ["VASP, r²SCAN single point, 18 runs (spin-polarised, light settings): from 4.6 min (12 atoms, 3×3×3 k-mesh) to 58 min (12 atoms, 45 k-points) on 4 vCPUs, summing to 4.6 h.", "VASP, r²SCAN single point, 12 runs (spin-polarised): from 8.6 min (12 atoms, 256 k-points) to 3.2 h (24 atoms, 64 k-points, light settings) on 16 vCPUs, summing to 10 h.", "The learned potential PET-OMat, finite-difference Hessian to precondition DFT's relaxation, 3 runs: from 5 s (12 atoms) to 7 s (24 atoms) on 4 vCPUs (AMD EPYC), summing to 18 s.", "VASP, r²SCAN relaxation, 4 runs (spin-polarised): from 6.1 min (12 atoms, 5×5×5 k-mesh, 2 steps) to 2.5 h (24 atoms, 30 k-points, 5 steps) on 16 vCPUs, summing to 4.0 h.", "VASP, r²SCAN single point, unfinished (48 atoms, 32 k-points, spin-polarised, light settings): 6.0 h on 16 vCPUs (AMD EPYC).", "VASP, r²SCAN single point with band energies (12 atoms, 5×5×5 k-mesh, bands at 164 k-points, spin-polarised): 43 min on 16 vCPUs (AMD EPYC).", "Together these used 355 vCPU-hours."]}}